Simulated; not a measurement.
{"formula": "LuV0.875Ni0.125O3", "space_group": "Pnma", "property": "random alloy", "of": {"alloy": "LuV1-xNixO3", "x": 0.125}, "method": {"name": "r²SCAN+U (U = 1 eV on V and 2.4 eV on Ni) on a special quasirandom cell of 80 atoms, at 0 K and without the entropy of mixing", "program": "The DFT code, and icet 4.0 for the arrangement", "known_error": "We have no test on such alloys, and in our tests on eight alloys of two metals, the mixing energy missed the measured or fitted one by 17 meV per atom on average, and by 48 in Cu–Au."}, "notes": ["In our tests two codes' mixing energies differed by up to 1.3 meV per atom, which here would be 0.06 eV in the interaction parameter.", "r²SCAN+U can choose the wrong magnetic order for an end member, or give one to a crystal that really has none.", "The cell holds only 2 Ni atoms, so it is a rough stand-in for a random alloy.", "The distances are means over each shared site's 6 nearest atoms.", "The formation energy is relative to hcp Lu (ferromagnetic in r²SCAN, unlike the real metal; the moments lower that metal by about 25 meV per Lu atom), V's fitted energy, Ni's fitted energy and O₂'s fitted energy."], "caution": "Some of these results are doubtful; see the notes after them.", "structure": {"cell": {"a": 5.564, "b": 7.516, "c": 5.194}, "sites": [["Lu", "4c", 0.0726, 0.25, 0.4767], [{"V": 0.875, "Ni": 0.125}, "4a", 0, 0, 0], ["O", "4c", 0.4532, 0.25, 0.6234], ["O", "8d", 0.1951, 0.5623, 0.6867]], "relaxed_in": "r²SCAN+U", "starting_structure": "one between the relaxed LuVO3 and LuNiO3, both begun in the structure of LuVO3, which is a calculated one from the Materials Project"}, "values": {"mixing_energy_meV_per_atom": -24.1, "interaction_parameter_eV_per_shared_site": -1.102, "formation_energy_eV_per_atom": -3.181, "net_spin_moment_μB_per_atom": 0.38, "mean_sizes_of_spin_moments_in_atomic_spheres_μB": {"V": 1.42, "Ni": 1.67}, "density_g_per_cm3": 8.41, "volume_Å3_per_atom": 10.86, "volume_above_vegards_law_percent": 0.0, "mean_nearest_neighbour_distances_Å": {"V–O": 2.0, "Ni–O": 2.06}}, "ground_state": {"method": "r²SCAN+U", "program": "dft", "energy_above_hull_meV_per_atom": 17}, "notes_on_the_results": {"notes": ["The cell has no gap in r²SCAN+U, so HSE06 wasn't run.", "Among measured and predicted phases the hull is of LuVO3 (Pnma), LuVO4 (I4_1/amd), Lu2O3 (Ia-3) and Ni, and lies 41 meV per atom below the end members in this structure, from which the mixing energy is taken.", "The mixing energy takes the end members on the cell's own k-points, and would be −24.1 meV per atom with them on their usual meshes. In our tests on small cells of metals, the k-points left errors of up to 4 meV per atom in the mixing energy.", "The cell's spins were started in the ferromagnetic order that was found for LuVO3, but any on Ni as they lie in LuNiO3, with its ions' orbitals filled as in the end members. No other start was tried, so a lower state may exist, and a real alloy's spins may be disordered. The mixing energy is taken from each end member's own lowest state, which for LuNiO3 is ferromagnetic.", "The cell comes out as a metal with its U, which suits insulators: a U favours moments, and an order of charges or orbitals that would open a gap can be missed.", "The structure is the supercell's average, in LuVO3's symmetry, and the atoms lie up to 0.12 Å from its sites. A learned potential took the relaxation's first steps, and DFT finished it.", "The lowest calculated mixture of competing phases rests on the fitted energy of Ni, with which that metal's compounds are usually off by 0.1 eV for each of its atoms, and seldom by over 0.3. Alloys and other metal-rich compounds of Ni are left out in r²SCAN+U, and one of them might lower the mixture."]}, "run_times": {"this_property": ["r²SCAN+U single point, 14 runs (20 atoms): from 8 s (24 k-points, spin-polarised, light settings) to 52 s (180 k-points, spin-polarised) on 4 vCPUs, summing to 6.1 min.", "r²SCAN+U single point, 17 runs (spin-polarised): from 15 s (20 atoms, 54 k-points, light settings) to 63 s (40 atoms, 96 k-points) on 16 vCPUs (AMD EPYC), summing to 8.3 min.", "r²SCAN+U search for the lowest filling of the orbitals, 6 runs (20 atoms, 18 k-points, spin-polarised, light settings): 28 s to 14 min each on 4 vCPUs, summing to 18 min.", "r²SCAN+U relaxation (20 atoms, 90 k-points, spin-polarised, 9 steps): 2.0 min on 4 vCPUs (AMD EPYC 9R45).", "r²SCAN+U relaxation, 2 runs (spin-polarised, 4 steps): 45 s (20 atoms, 192 k-points) and 65 s (40 atoms, 3×3×3 k-mesh) on 16 vCPUs (AMD EPYC).", "r²SCAN+U single point with band energies, 3 runs (20 atoms, 192 k-points, spin-polarised): from 30 s (bands at 7 k-points) to 2.5 min (bands at 74 k-points) on 4 vCPUs, summing to 4.3 min.", "The learned potential PET-OMat, first guess at the structure, which DFT may not use (20 atoms): 9 s on 4 vCPUs (Intel Xeon).", "r²SCAN+U single point, 9 runs (20 atoms): from 16 s (24 k-points, spin-polarised, light settings) to 31 s (48 k-points, spin-polarised) on 4 vCPUs (AMD EPYC), summing to 3.6 min.", "r²SCAN+U single point, 23 runs (spin-polarised): from 9 s (20 atoms, 210 k-points, light settings) to 55 s (40 atoms, 80 k-points, light settings) on 16 vCPUs, summing to 11 min.", "r²SCAN+U single point (80 atoms, 5×5×5 k-mesh, spin-polarised): 32 min on 32 vCPUs (AMD EPYC).", "r²SCAN+U relaxation, 10 runs (spin-polarised): from 34 s (20 atoms, 200 k-points, 6 steps) to 36 min (80 atoms, 60 k-points, 7 steps) on 16 vCPUs (AMD EPYC), summing to 43 min.", "r²SCAN+U single point with band energies, 6 runs (20 atoms, 420 k-points, spin-polarised): from 31 s (bands at 30 k-points) to 73 s (bands at 302 k-points) on 16 vCPUs (AMD EPYC), summing to 4.8 min.", "The learned potential PET-OMat, relaxations of the shaken end members, with the choice of their supercell (80 atoms): 42 s on 4 vCPUs (AMD EPYC).", "icet and the learned potential PET-OMat, search for a special quasirandom structure, and its relaxation to start DFT from (80 atoms): 4.0 min on 4 vCPUs (AMD EPYC).", "Together these used 38 vCPU-hours.", "Its runs, timed or not, include those on its pure end members."]}}